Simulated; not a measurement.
{"formula": "K3TiCl6", "space_group": "P2_1/c", "property": "band gap", "method": {"name": "HSE06, without phonons or spin–orbit coupling", "program": "dft", "known_error": "In our tests on 44 magnetic insulators of 3d metals, HSE06 missed the measured gap, mostly an edge of absorption, by 0.7 eV on average, and was usually too wide."}, "notes": ["Excitations within a partly filled d shell can absorb light far below this gap.", "Coordinates of k are in the reciprocal axes of the conventional cell.", "The remaining notes are on the crystal's structure and ground state.", "r²SCAN+U+rVV10 can choose the wrong magnetic order, or give one to a crystal that really has none.", "A U can give moments to a compound with one d electron that really has none, as it does the metal SrVO₃, and VO₂, whose ions really pair."], "caution": "The crystal's structure or ground state is in some doubt; see the notes after the results.", "values": {"band_gap_eV": 2.81, "gap_type": "direct", "valence_top_at": "Γ", "conduction_bottom_at": "Γ", "least_direct_gap_eV": 2.81, "sizes_of_the_largest_moments_within_atomic_spheres_μB": {"Ti": 0.83}}, "structure": {"cell": {"a": 12.515, "b": 7.498, "c": 11.935, "beta": 107.92}, "sites": [["K", "4e", 0.0949, 0.0509, 0.3571], ["K", "4e", 0.3161, 0.5647, 0.2636], ["K", "4e", 0.3193, 0.0717, 0.1181], ["Ti", "2a", 0, 0, 0], ["Ti", "2d", 0.5, 0, 0.5], ["Cl", "4e", 0.096, 0.2236, 0.6005], ["Cl", "4e", 0.1202, 0.5045, 0.3797], ["Cl", "4e", 0.1298, 0.6829, 0.6511], ["Cl", "4e", 0.3499, 0.2084, 0.3957], ["Cl", "4e", 0.3523, 0.7008, 0.0081], ["Cl", "4e", 0.4987, 0.6354, 0.8112]], "relaxed_in": "r²SCAN+U+rVV10 (U = 1.4 eV on Ti)", "starting_structure": "a calculated one from the Materials Project"}, "ground_state": {"method": "r²SCAN+U+rVV10", "program": "dft", "energy_above_hull_meV_per_atom": 0, "band_gap_eV": 1.81, "magnetic_order": "ferromagnetic", "kind_of_order_is_decided_in_this_method": false}, "notes_on_the_results": {"notes": ["Both edges belong to the majority spin.", "The conduction bands are as low at the zone-boundary point k = (0.5, 0.5, −0.5), to within 0.01 eV.", "The remaining notes are on the crystal's structure and ground state.", "Learned potentials relaxed some other structures of this formula and put them higher, and DFT didn't calculate them, so one may still be lower.", "The magnetic order is undecided, since the lowest states are too close to rank with confidence. The spins lie 7.0 Å or more apart and hardly couple, so they would be paramagnetic at all but the lowest temperatures.", "The gap depends on the order: in r²SCAN+U+rVV10 and on the same k-points, another state, with opposed spins and no net moment, has a gap that is 0.09 eV wider."]}, "run_times": {"this_property": ["HSE06 single point with band energies (40 atoms, 9 k-points, bands at 7 k-points, spin-polarised): 1.9 min on 32 vCPUs (AMD EPYC)."]}}